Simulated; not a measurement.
{"formula": "Ru3RhGa4", "space_group": "Pmmm", "property": "plasma frequency and Fermi velocity", "method": {"name": "r²SCAN", "program": "The DFT code and BoltzTraP2 26.3.1", "known_error": "In our tests on 28 metals, its plasma frequencies missed the measured ones by 13% in the median and were mostly too high, most of all in the magnets Fe and FeSn, at 1.7 and 2.6 times the measured."}, "notes": ["BoltzTraP2 interpolated the bands from 2112 irreducible k-points. The sums over the Fermi surface are at 300 K, without spin–orbit coupling. The plasma frequency is Drude's, unscreened. All electrons are taken to have one mean free path λ, which isn't calculated. Correlations that make electrons heavier are left out."], "values": {"plasma_frequency_eV": 5.96, "rms_fermi_velocity_1e5_m_per_s": 4.87, "resistivity_times_mean_free_path_1e-16_ohm_m2": 8.77, "lowest_plasma_frequency_eV": 5.1, "highest_plasma_frequency_eV": 6.5, "resistivity_times_mean_free_path_along_best_axis_1e-16_ohm_m2": 6.36, "resistivity_times_mean_free_path_along_worst_axis_1e-16_ohm_m2": 12.7}, "structure": {"cell": {"a": 2.994, "b": 4.243, "c": 8.483}, "sites": [["Ru", "1a", 0, 0, 0], ["Ru", "2r", 0, 0.5, 0.2522], ["Rh", "1c", 0, 0, 0.5], ["Ga", "1f", 0.5, 0.5, 0], ["Ga", "1h", 0.5, 0.5, 0.5], ["Ga", "2s", 0.5, 0, 0.2475]], "relaxed_in": "r²SCAN", "starting_structure": "a calculated one from the Alexandria database"}, "ground_state": {"method": "r²SCAN", "program": "dft", "energy_above_hull_meV_per_atom": 3, "magnetic_order": "none"}, "notes_on_the_results": {"notes": ["The plasma frequency is 6.50 eV along a, 6.19 along b and 5.10 along c, with a root mean square of 5.96. On their own k-mesh, these sums have 0.77 states per eV and atom at the Fermi level.", "The resistivity times λ is 6.36 × 10⁻¹⁶ Ω m² along a, 9.41 along b and 12.7 along c, with a harmonic mean of 8.77."]}, "run_times": {"this_property": ["r²SCAN single point with band energies (8 atoms, 420 k-points, bands at 130 k-points): 21 s on 4 vCPUs (AMD EPYC).", "r²SCAN single point with band energies, 7 runs (8 atoms, 420 k-points): from 9 s (bands at 322 k-points) to 16 s (bands at 1,056 k-points) on 16 vCPUs (AMD EPYC), summing to 92 s.", "BoltzTraP2, band interpolation and Boltzmann transport, 4 runs (8 atoms, 7 bands): from 11 s (130 irreducible k-points) to 34 s (2,112 irreducible k-points) on 4 vCPUs (AMD EPYC), summing to 71 s.", "Together these used 31 vCPU-minutes."]}}